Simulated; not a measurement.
{"formula": "CaSn3Se4", "space_group": "Cmmm", "property": "lattice thermal conductivity", "of": {"temperature_K": 300}, "method": {"name": "harmonic phonons by finite displacements in r²SCAN+rVV10", "program": "Our DFT code for the forces and phonopy 4.13 for the interpolation, with our own scripts for the force constants and sums", "known_error": "In our tests of r²SCAN, 11 of 136 crystals with a measured structure had an imaginary mode, and in 7 crystals whose lowest mode was at 20i to 73i cm⁻¹, VASP's lay within 9 cm⁻¹ of it."}, "notes": ["The electrons are smeared by 0.15 eV, which weakens any anomaly that comes from the Fermi surface.", "In a metal an imaginary mode can depend on the functional: in our test on a compound without moments, one of about 70i cm⁻¹ in r²SCAN was a real 75 in PBEsol.", "The k-points can move a metal's low modes far: in our tests a denser mesh raised one by half in one metal, and made a large imaginary one real in another.", "Wavevectors q are in the reciprocal axes of the conventional cell. After ≡ comes the shortest equivalent one.", "The values leave out spin–orbit coupling.", "The remaining notes are on the crystal's structure and ground state.", "The ground state's two gaps alone don't show whether spin–orbit coupling has inverted the bands."], "caution": "The crystal's structure or ground state is in some doubt; see the notes after the results.", "values": {"conductivity_W_per_m_K": null}, "structure": {"cell": {"a": 8.484, "b": 11.98, "c": 4.227}, "sites": [["Ca", "2a", 0, 0, 0], ["Sn", "2b", 0.5, 0, 0], ["Sn", "4f", 0.25, 0.25, 0.5], ["Se", "4h", 0.2448, 0, 0.5], ["Se", "4i", 0, 0.2474, 0]], "relaxed_in": "r²SCAN+rVV10", "starting_structure": "a calculated one from the Alexandria database"}, "ground_state": {"method": "r²SCAN+rVV10", "program": "our DFT code", "energy_above_hull_meV_per_atom": 58, "magnetic_order": "none"}, "notes_on_the_results": {"notes": ["No conductivity was calculated, since the Boltzmann equation needs every phonon to be real.", "There are imaginary modes at 4 of the 6 wavevectors that were calculated. The lowest calculated mode is 26i cm⁻¹ at the zone-boundary point q = (1, 0, 0) ≡ (0, 1, 0). It has 58% of its kinetic energy on Se and 42% on Sn. So the crystal, as calculated, would distort at 0 K, unless zero-point motion prevents it. Heat can make such a structure stable, which harmonic phonons can't show.", "The remaining notes are on the crystal's structure and ground state.", "The ground state's bands, in r²SCAN+rVV10, touch or overlap only slightly, and that functional can close a real gap."]}, "run_times": {"this_property": ["Our DFT code, r²SCAN+rVV10 single point, 68 runs: from 9 s (8 atoms, 432 k-points) to 87 s (16 atoms, 512 k-points) on 16 vCPUs, summing to 54 min.", "phonopy, phonon spectrum and thermal properties from given force constants (8 atoms): 1 s on 4 vCPUs (AMD EPYC).", "phonopy, phonon density of states from given force constants (8 atoms): 1 s on 4 vCPUs (AMD EPYC).", "Together these used 14 vCPU-hours."]}}